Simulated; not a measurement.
{"formula": "LaCuF6", "space_group": "R-3", "property": "magnetic ordering temperature, exchange couplings and magnons", "method": {"name": "r²SCAN fit to collinear orders' energies, with a classical Monte Carlo", "program": "The DFT code and UppASD 6.0.2", "known_error": "Our tests had too few crystals with such spins to give its error."}, "notes": ["The couplings are from the energies of collinear orders, with the relaxed crystal held. 18 runs were made, in cells of up to 32 atoms. The k-meshes have 24 to 49 points.", "The Curie–Weiss temperature is much rougher than an ordering temperature, and can have the wrong sign where couplings compete.", "With the same couplings, quantum spins S would have mean-field and Curie–Weiss temperatures (S + 1)/S times as large as these classical ones.", "The remaining notes are on the crystal's structure and ground state.", "r²SCAN can choose the wrong magnetic order, or give one to a crystal that really has none."], "caution": "Some of these results are doubtful; see the notes after them.", "values": {"neel_temperature_K": null}, "structure": {"cell": {"a": 5.213, "c": 14.712}, "sites": [["La", "3a", 0, 0, 0], ["Cu", "3b", 0, 0, 0.5], ["F", "18f", -0.021, 0.2811, 0.5752]], "relaxed_in": "r²SCAN", "starting_structure": "a calculated one from the Alexandria database"}, "ground_state": {"method": "r²SCAN", "program": "dft", "energy_above_hull_meV_per_atom": 79, "magnetic_order": "antiferromagnetic"}, "notes_on_the_results": {"notes": ["This fit gave KCuF₃ five times its measured temperature, so with spins on Cu none of the figures below is given as a value.", "They are fitted to E = −Σ J e·e over pairs of unit vectors, so a positive J favours parallel spins. There are 6 couplings, out to 9.4 Å, which take in those of longer bonds. Of the couplings, 2 are too small to tell from none, and taken as none. The fit misses the energies by 0.00 meV per spin, where those energies span 2.6 meV per spin. The spins are Cu 2.0 μB, by the orders' net moments.", "The chief couplings in meV, each with the first atom's number of such neighbours and how their spins lie: Cu–Cu +0.01 (6 at 5.21 Å, parallel), −0.10 (6 at 5.75 Å, opposed), −0.32 (6 at 7.76 Å, opposed), 0.00 (6 at 9.35 Å, opposed).", "All of one atom's couplings add up to: Cu +2.61 meV. In such a sum each counts as positive where it favours this order. In the model, parallel spins lie 2.6 meV per spin above this order, with the structure held.", "In the model this order is stable against every small turn, so no spiral, canting or other order lies lower.", "In a classical Monte Carlo (UppASD) it orders at 8.6 K, against 10 K in mean field. The Curie–Weiss temperature is −9.7 K for these classical spins.", "Magnons, by UppASD's linear spin-wave theory without anisotropy: their band is 2.6 meV wide, and long waves travel at 1.9 km/s in the fastest direction and 1.5 in the slowest.", "The remaining notes are on the crystal's structure and ground state.", "Without a U, the gap in r²SCAN of a compound with moments on an open d shell can be several times too narrow."]}, "run_times": {"this_property": ["r²SCAN single point, 2 runs (16 atoms, 49 k-points, spin-polarised): 10 to 13 s each on 4 vCPUs (AMD EPYC).", "r²SCAN single point, 16 runs (spin-polarised): from 6 s (16 atoms, 48 k-points) to 17 s (32 atoms, 24 k-points) on 16 vCPUs (AMD EPYC), summing to 3.0 min.", "UppASD, classical Heisenberg Monte Carlo temperature scan with the model's ground state and spin waves (2 spins and 24 couplings per cell, supercells of some thousands of spins): 16 s on 16 vCPUs (Intel Xeon).", "Together these used 54 vCPU-minutes."]}}